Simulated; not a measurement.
{"formula": "InAlS3", "space_group": "Cmc2_1", "property": "band gap", "method": {"name": "HSE06, without phonons or spin–orbit coupling, but for the values that name the coupling", "program": "dft", "known_error": "In our tests on 150 semiconductors to which it gave 1 to 4 eV, HSE06 missed the measured gap by 0.3 eV on average, and was up to about 1 eV too narrow in ionic ones."}, "notes": ["HSE06's band edges were sought on its k-mesh, at points where the ground state's bands lie at or near their edges, and where its own levels pointed to a narrower gap. So a place that symmetry doesn't fix is usually taken from those bands, and is only rough.", "Coordinates of k are in the reciprocal axes of the conventional cell."], "caution": "The crystal's structure or ground state is in some doubt; see the notes after the results.", "values": {"band_gap_eV": 3.01, "gap_type": "indirect", "valence_top_at": "near k = (0.05, 0, 0)", "conduction_bottom_at": "near k = (0, 1, 0.2)", "least_direct_gap_eV": 3.1, "least_direct_gap_at": "Γ", "band_gap_with_spin_orbit_eV": 3.01}, "structure": {"cell": {"a": 3.756, "b": 18.111, "c": 6.151}, "sites": [["In", "4a", 0, 0.1163, 0], ["Al", "4a", 0, 0.3294, 0.0484], ["S", "4a", 0, 0.1085, 0.3883], ["S", "4a", 0, 0.2328, 0.7684], ["S", "4a", 0, 0.4346, 0.2968]], "relaxed_in": "r²SCAN+rVV10", "starting_structure": "a calculated one from the Alexandria database"}, "ground_state": {"method": "r²SCAN+rVV10", "program": "dft", "energy_above_hull_meV_per_atom": 77, "band_gap_eV": 2.42, "magnetic_order": "none"}, "notes_on_the_results": {"notes": ["Spin–orbit coupling doesn't change the gap in r²SCAN on this structure, and so is taken not to change HSE06's.", "The remaining notes are on the crystal's structure and ground state.", "Another structure of this formula, one from the Materials Project in space group P6_1, lies 73 meV per atom below the crystal."]}, "run_times": {"this_property": ["HSE06 single point with band energies (10 atoms, 48 k-points, bands at 4 k-points): 20 s on 16 vCPUs (AMD EPYC).", "r²SCAN single point, 2 runs (10 atoms): 7 s (48 k-points) and 17 s (200 k-points) on 4 vCPUs (AMD EPYC).", "r²SCAN single point with band energies, 3 runs (10 atoms, 48 k-points): from 11 s (bands at 14 k-points) to 21 s (bands at 63 k-points) on 4 vCPUs (AMD EPYC), summing to 51 s.", "r²SCAN+SOC single point with band energies (10 atoms, 48 k-points, with a search for the band edges over many further k-points): 26 s on 16 vCPUs (AMD EPYC).", "Together these used 17 vCPU-minutes.", "Of these, the runs added for a study of the band edges with spin–orbit coupling (methods run: r²SCAN, r²SCAN+SOC) used 12 vCPU-minutes.", "A calculation may also rest on runs that weren't added for it."]}}